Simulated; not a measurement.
{"formula": "PbNpBr6", "space_group": "R-3", "property": "relaxed structure and formation energy", "method": {"name": "r²SCAN+rVV10", "program": "dft", "known_error": "On compounds of Pa to Cm in our tests, with or without rVV10, it missed over 50 measured formation enthalpies by 0.07 to 0.08 eV per atom and 147 volumes by 2.2% on average."}, "notes": ["A learned potential took the relaxation's first steps, and DFT finished it. No distortion of lower symmetry was looked for, except any that an order of spins or orbitals brings, so the crystal may be unstable against one.", "The values with spin–orbit coupling rest on a further run, with no atom moved and the spins started along c. All the others leave it out. With Pa to Cm we haven't tested the coupling's effect on the formation energy against measurement, and it can differ much between functionals and between programs.", "The hull is built from a list of measured and predicted phases of these elements, in the same method. Most of those were relaxed by a learned potential and then loosely by DFT, which in a few left the potential's cell as it was.", "In our tests the cohesive energies of Th to Cm missed by up to 1 eV per atom.", "Without spin–orbit coupling, which lowers free atoms of Tl, Pb, Bi and Po, the cohesive energy is too high.", "The formation energy is relative to fcc Pb, α-Np and solid Br₂.", "A partly filled 5f shell has several states in r²SCAN, and a calculation can end in one that is up to 0.1 eV per atom above the lowest, with another gap and another ranking of the magnetic orders.", "The moments on neptunium are the spins alone, without the orbital moment, which opposes the spin and is usually as large or larger. The real moments on neptunium, and their order, may be quite different, or they may vanish.", "Neptunium has no stable isotope, so this crystal is radioactive.", "With spin–orbit coupling a gap in r²SCAN+rVV10 is usually too narrow, so it needn't be nearer the real one than the gap without.", "r²SCAN+rVV10 can choose the wrong magnetic order, or give one to a crystal that really has none."], "caution": "Some of these results are doubtful; see the notes after them.", "structure": {"cell": {"a": 6.979, "c": 19.492}, "sites": [["Pb", "3a", 0, 0, 0], ["Np", "3b", 0, 0, 0.5], ["Br", "18f", -0.006, 0.3562, 0.086]], "relaxed_in": "r²SCAN+rVV10", "before_relaxation": {"source": "a calculated one from the Alexandria database", "space_group": "R-3", "cell": {"a": 7.214, "c": 19.862}, "sites": [["Pb", "3a", 0, 0, 0], ["Np", "3b", 0, 0, 0.5], ["Br", "18f", 0.0115, 0.3569, 0.0865]]}}, "values": {"formation_energy_eV_per_atom": -1.398, "energy_above_hull_meV_per_atom": 0, "cohesive_energy_eV_per_atom": 3.51, "band_gap_eV": 1.42, "gap_is_direct": false, "least_direct_gap_eV": 1.57, "density_g_per_cm3": 5.6, "volume_Å3_per_atom": 34.26, "magnetic_order": "ferromagnetic", "kind_of_order_is_decided_in_this_method": false, "net_moment_μB_per_formula_unit": 3.0, "formation_energy_with_spin_orbit_eV_per_atom": -1.359, "band_gap_with_spin_orbit_eV": 1.29, "dimensions_of_bonding": 3, "is_polar": false, "nearest_neighbours_Å": {"Np–Br": 2.76, "Pb–Br": 3.02}, "neighbours": {"Pb": "6 Br at 3.02 Å [PbBr₆ octahedron]", "Np": "6 Br at 2.76 Å [NpBr₆ octahedron]", "Br": "1 Np at 2.76 Å and 1 Pb at 3.02 Å"}, "lowest_mixture_of_other_formulas": [{"formula": "NpBr4", "space_group": "I4_1/a", "share_of_atoms": 0.625, "formation_energy_eV_per_atom": -1.599, "structure_is_by_analogy": true}, {"formula": "PbBr2", "space_group": "Pnma", "share_of_atoms": 0.375, "formation_energy_eV_per_atom": -1.055, "structure_is_from": "the Materials Project"}], "energy_above_that_mixture_meV_per_atom": -3}, "notes_on_the_results": {"notes": ["Through its 6 Br, Pb shares corners with 6 Np. Through its 6 Br, Np shares corners with 6 Pb.", "Another structure of this formula, one from Alexandria in space group C2/m, lies 9 meV per atom above the crystal.", "The magnetic order is undecided, since the lowest states are too close to rank with confidence.", "The gap depends on the order: in r²SCAN+rVV10 and on the same k-points, another state, with opposed spins and no net moment, has a gap that is 0.07 eV wider.", "The band gap is indirect, from the zone-boundary point k = (0.5, 0, 0.5) to the zone-boundary point k = (0, 0.5, 1). Both edges of the gap belong to the majority spin. The least direct gap within one spin lies at a point near k = (0.33, 0, 1.17). r²SCAN puts the filled 5f levels of neptunium too high and the empty ones too low, so the real gap may be much wider than r²SCAN's, as it was by 1.5 to 2 eV in our tests of three dioxides. Here k is in the reciprocal axes of the conventional cell."]}, "run_times": {"relaxation_and_ground_state": ["The learned potential PET-OMat, first guess at the structure, which DFT may not use (8 atoms): 10 s on 4 vCPUs (AMD EPYC).", "r²SCAN+rVV10 single point, 5 runs: from 31 s (8 atoms, 25 k-points, light settings) to 2.8 min (8 atoms, 50 k-points, spin-polarised) on 4 vCPUs (Intel Xeon), summing to 7.0 min.", "r²SCAN+rVV10 single point, 5 runs (spin-polarised): from 30 s (16 atoms, 16 k-points, light settings) to 2.7 min (16 atoms, 100 k-points) on 16 vCPUs (Intel Xeon), summing to 5.5 min.", "r²SCAN+rVV10 relaxation (8 atoms, 162 k-points, spin-polarised, 9 steps): 3.5 min on 16 vCPUs (Intel Xeon).", "r²SCAN+rVV10 single point with band energies, 2 runs (8 atoms, 200 k-points, spin-polarised): 50 s (bands at 32 k-points) and 78 s (bands at 41 k-points) on 16 vCPUs (Intel Xeon).", "r²SCAN+rVV10 single point with band energies (8 atoms, 25 k-points, bands at 15 k-points, spin-polarised): 1.9 min on 4 vCPUs (Intel Xeon).", "r²SCAN+rVV10+SOC single point with band energies, 2 runs (8 atoms, 25 k-points): 48 s (bands at 15 k-points) and 4.1 min (with a search for the band edges over many further k-points) on 16 vCPUs (Intel Xeon).", "Together these used 4.9 vCPU-hours."]}}